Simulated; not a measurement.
{"material": "amorphous Si₃₆N₃₄H₃₀ at 2.530 g/cm³", "family": "covalent amorphous films", "design": {"base": "Si", "second": "N", "second_percent": 34, "third": "H", "third_percent": 30, "fourth": null, "fourth_percent": 0, "packing": 98}, "nominal_atomic_percent": {"H": 30.0, "N": 34.0, "Si": 36.0}, "method": "One cell of this glass, which learned potentials quenched from the melt and DFT then relaxed. One cell's values scatter about the glass's. Springs hindered gas molecules from forming while it was hot, and where there is Si they also hinder any O from bonding to C or H. The density is an input. So fast a quench leaves far more dangling bonds than a real film has, and the composition may really crystallise or unmix. VASP then calculated the cells in r²SCAN+rVV10 at one k-point, without spin. A cell counts as relaxed if no force is over 0.15 eV/Å. A learned potential proposes how the ions follow a strain or a field, and directions in which it slides are pinned. That can leave one cell's modulus a fifth too high. The moduli are Voigt's averages, an upper bound. Neighbours are counted within 0.4 Å of the sum of their covalent radii but not across four-membered rings, and their means are over the atoms other than hydrogen. The mean bond length averages each kind of bond's median, and leaves out bonds to hydrogen. The formation energy is from the elements' crystals and molecules, whose runs had their own cutoff and k-meshes, with no correction. The electrons' responses are plain r²SCAN's. The spectrum is of independent electrons on a finer mesh, with the empty bands raised by HSE06's shift. The index is at 633 nm, from ε∞ in a finite field, with that spectrum's dispersion. A defect's absorption can pull a cell's index below √ε∞.", "check_against_measurements": {"summary": "Against measurements on deposited films, at their measured densities, this method's mean error, and its root-mean-square error in a change, were: Young's modulus 15% high and 31% (9 cases, and 4 with no value); index 31% high and 76% (10 cases, and 7 with no value); dielectric constant κ 4% low and 23% (13 cases, and 1 with no value). Over amorphous materials of all sorts, they were 1% high and 2% for 50 bond lengths, and 1% high and 13% for 53 coordination numbers. The index did no better than predicting no change. No formation energy or thermal conductivity was compared.", "properties": {"Young's modulus": {"bar": "missed, with an error in a change of 31%, against a bar of 22% and 143% for predicting no change", "least_change_taken_as_resolved": "37%"}, "dielectric constant κ": {"bar": "missed, with an error in a change of 23%, against a bar of 15% and 40% for predicting no change", "least_change_taken_as_resolved": "27%"}, "mean bond length": {"bar": "missed, with an error in a change of 2.7% among films, against a bar of 2% and 22% for predicting no change", "least_change_taken_as_resolved": "4%"}, "mean coordination number": {"bar": "missed, with an error in a change of 13% (15% among films), against a bar of 10% and 69% for predicting no change", "least_change_taken_as_resolved": "17%"}}, "failed": {"refractive index": "an error in a change of 76%, against a bar of 3.5% and 18% for predicting no change"}}, "atoms_in_the_cell": {"H": 39, "N": 43, "Si": 46}, "density_g_per_cm3": 2.53, "youngs_modulus_gpa": 146.486, "mean_coordination": 3.539, "mean_bond_length_angstrom": 1.771, "formation_energy_ev_per_atom": -0.63, "pressure_gpa": 3.954, "static_dielectric_constant": 7.308, "refractive_index": 2.083, "bulk_modulus_gpa": 103.197, "shear_modulus_gpa": 57.972, "electronic_dielectric_constant": 4.154, "hse06_gap_between_levels_at_gamma_ev": 2.874, "failures": [], "structure_from_the_learned_potential": {"cubic_cell_side_angstrom": 10.827, "positions_angstrom": {"H": [[2.643, 7.796, 1.856], [7.125, 9.044, 5.5], [7.768, 5.931, 5.999], [8.232, 2.179, 6.186], [9.114, 3.741, 5.934], [10.091, 6.04, 6.475], [4.637, 6.113, 5.583], [5.267, 1.026, 8.988], [4.748, 2.253, 5.55], [2.975, 0.245, 4.794], [0.621, 10.225, 9.325], [8.536, 3.877, 7.595], [10.234, 8.544, 10.44], [4.295, 4.231, 4.438], [3.779, 3.745, 6.464], [5.014, 4.287, 2.229], [6.341, 7.257, 9.373], [9.444, 5.258, 4.183], [3.626, 1.469, 7.049], [2.681, 5.547, 5.311], [0.807, 7.482, 6.039], [2.857, 2.646, 5.167], [2.473, 4.381, 3.171], [10.587, 10.694, 10.658], [6.205, 7.355, 6.777], [10.351, 9.471, 6.659], [8.474, 5.837, 8.401], [3.596, 3.629, 1.41], [6.557, 7.591, 0.918], [9.38, 9.901, 8.879], [3.734, 7.498, 3.13], [6.223, 4.095, 5.954], [5.492, 9.976, 9.211], [6.327, 7.361, 4.495], [1.824, 5.638, 7.569], [0.191, 3.655, 7.771], [6.953, 8.578, 8.079], [8.704, 7.737, 7.379], [3.065, 5.502, 1.493]], "N": [[9.996, 7.908, 2.186], [9.939, 0.039, 2.307], [0.996, 1.494, 6.529], [0.685, 3.931, 4.94], [5.162, 5.243, 7.957], [7.945, 6.345, 2.845], [10.422, 2.163, 1.052], [9.427, 2.682, 3.559], [7.675, 9.262, 2.789], [3.179, 5.937, 9.768], [1.318, 7.84, 8.871], [9.581, 1.706, 8.584], [7.787, 3.87, 1.478], [10.263, 5.038, 1.675], [1.281, 1.58, 3.537], [3.203, 1.392, 0.552], [2.863, 8.635, 5.118], [1.078, 6.772, 0.563], [6.566, 3.105, 3.878], [6.497, 0.622, 4.981], [1.568, 3.883, 0.035], [8.231, 6.225, 0.096], [2.539, 10.07, 7.728], [0.461, 9.34, 4.164], [1.134, 6.579, 3.591], [4.25, 1.651, 3.122], [8.108, 0.503, 10.64], [5.796, 2.266, 0.791], [4.062, 3.248, 9.525], [2.75, 9.55, 10.669], [1.703, 1.744, 8.93], [7.079, 2.97, 9.483], [7.585, 1.118, 2.355], [9.097, 7.958, 4.879], [2.99, 10.105, 2.393], [8.97, 10.812, 4.906], [5.164, 9.546, 3.78], [5.512, 10.446, 1.048], [5.738, 5.028, 10.678], [3.681, 7.547, 7.544], [7.429, 0.198, 7.627], [9.68, 4.113, 9.913], [5.02, 9.758, 6.622]], "Si": [[0.127, 7.334, 10.001], [10.618, 1.731, 2.719], [0.065, 9.352, 2.469], [1.78, 5.093, 4.25], [3.771, 10.618, 0.754], [9.938, 9.444, 5.257], [2.471, 6.683, 8.383], [5.504, 2.453, 8.758], [6.282, 6.465, 3.324], [4.982, 6.585, 6.931], [6.591, 6.499, 10.583], [8.631, 7.839, 3.216], [1.983, 8.955, 1.299], [6.185, 9.807, 7.928], [7.844, 2.755, 2.808], [3.652, 8.885, 3.634], [8.564, 5.386, 1.566], [7.853, 0.796, 6.017], [8.666, 3.177, 8.864], [2.247, 5.496, 0.287], [9.293, 5.79, 9.62], [5.174, 3.801, 6.943], [5.955, 9.856, 5.209], [5.067, 7.346, 1.527], [0.308, 2.212, 7.98], [4.493, 4.905, 9.483], [2.805, 0.74, 3.425], [8.886, 6.864, 6.207], [1.307, 7.934, 4.738], [5.988, 9.248, 2.282], [4.266, 2.359, 1.539], [2.587, 2.555, 10.166], [1.83, 9.455, 9.169], [9.664, 0.662, 0.605], [2.353, 0.936, 7.517], [3.474, 9.028, 6.721], [8.603, 0.315, 8.919], [6.73, 0.826, 0.872], [10.701, 3.762, 0.452], [1.425, 2.392, 5.12], [5.483, 4.427, 3.613], [6.648, 3.611, 0.208], [9.825, 3.954, 4.686], [0.236, 6.543, 2.075], [8.384, 10.747, 3.258], [5.495, 1.852, 4.358]]}}, "structure_relaxed_by_dft": {"cubic_cell_side_angstrom": 10.827, "positions_angstrom": {"H": [[4.123, 7.283, 0.778], [6.959, 8.942, 5.329], [7.653, 5.918, 5.912], [7.961, 2.176, 6.07], [9.103, 3.577, 6.038], [9.971, 6.033, 6.435], [4.639, 6.057, 5.653], [5.332, 1.08, 9.122], [4.717, 2.228, 5.592], [2.981, 0.255, 4.835], [0.716, 10.24, 9.502], [8.505, 4.043, 7.676], [10.348, 8.561, 10.607], [4.333, 4.234, 4.618], [3.831, 3.717, 6.538], [4.815, 4.208, 2.357], [6.766, 6.998, 9.071], [9.298, 5.177, 4.281], [3.586, 1.446, 7.089], [2.68, 5.467, 5.421], [0.649, 7.567, 6.181], [2.816, 2.673, 5.252], [2.415, 4.398, 3.227], [10.499, 10.74, 10.598], [6.181, 7.398, 6.766], [10.175, 9.529, 6.732], [8.917, 5.991, 8.403], [3.51, 3.66, 1.419], [7.811, 8.733, 10.333], [9.357, 9.971, 8.815], [4.025, 6.761, 3.527], [6.27, 4.041, 6.037], [5.304, 10.02, 9.072], [6.237, 7.312, 4.3], [1.763, 5.651, 7.618], [0.163, 3.684, 7.729], [6.834, 8.592, 7.996], [8.524, 7.704, 7.36], [3.208, 5.437, 1.587]], "N": [[10.016, 7.909, 2.254], [9.938, 0.003, 2.306], [0.94, 1.456, 6.563], [0.624, 3.917, 5.023], [5.212, 5.27, 8.025], [7.986, 6.328, 2.857], [10.417, 2.164, 1.096], [9.388, 2.659, 3.588], [7.594, 9.232, 2.734], [3.171, 5.94, 9.813], [1.348, 7.831, 8.99], [9.474, 1.775, 8.521], [7.78, 3.915, 1.539], [10.313, 5.045, 1.709], [1.224, 1.596, 3.613], [3.258, 1.486, 0.4], [2.813, 8.437, 5.119], [1.274, 6.854, 0.817], [6.523, 3.058, 3.893], [6.344, 0.496, 4.826], [1.594, 3.93, 0.081], [8.378, 6.236, 0.094], [2.51, 10.03, 7.779], [0.387, 9.351, 4.261], [1.037, 6.537, 3.764], [4.17, 1.73, 3.131], [8.044, 0.581, 10.59], [5.785, 2.349, 0.839], [4.064, 3.335, 9.484], [2.822, 9.419, 10.803], [1.654, 1.803, 8.934], [7.04, 3.157, 9.572], [7.611, 1.129, 2.291], [8.997, 7.991, 4.89], [2.806, 10.467, 2.218], [8.853, 10.81, 4.872], [4.938, 9.271, 3.606], [5.442, 10.503, 1.041], [5.57, 5.141, 0.128], [3.674, 7.529, 7.591], [7.32, 0.199, 7.564], [9.74, 4.094, 9.965], [4.925, 9.706, 6.497]], "Si": [[0.285, 7.355, 10.231], [10.585, 1.709, 2.764], [0.126, 9.336, 2.537], [1.742, 5.062, 4.365], [3.682, 10.72, 0.753], [9.832, 9.472, 5.304], [2.466, 6.667, 8.44], [5.52, 2.513, 8.875], [6.277, 6.367, 3.175], [4.993, 6.587, 6.982], [7.179, 7.387, 10.432], [8.589, 7.853, 3.212], [2.216, 8.919, 1.638], [6.06, 9.81, 7.821], [7.815, 2.753, 2.818], [3.589, 8.207, 3.558], [8.602, 5.404, 1.567], [7.674, 0.759, 5.925], [8.621, 3.272, 8.916], [2.35, 5.504, 0.408], [9.516, 5.791, 9.721], [5.215, 3.812, 7.042], [5.763, 9.723, 5.004], [5.524, 7.008, 1.109], [0.245, 2.241, 7.978], [4.57, 4.995, 9.596], [2.766, 0.75, 3.452], [8.762, 6.86, 6.17], [1.195, 7.926, 4.86], [5.883, 9.13, 2.109], [4.227, 2.416, 1.53], [2.6, 2.64, 10.122], [1.903, 9.425, 9.305], [9.599, 0.695, 0.602], [2.302, 0.91, 7.557], [3.401, 8.971, 6.7], [8.527, 0.358, 8.856], [6.662, 0.876, 0.849], [10.749, 3.761, 0.51], [1.38, 2.379, 5.176], [5.44, 4.388, 3.673], [6.561, 3.788, 0.313], [9.762, 3.886, 4.774], [0.253, 6.535, 2.206], [8.313, 10.713, 3.205], [5.399, 1.835, 4.35]]}}, "run_times": ["melt and quenches on learned NEPs in LAMMPS, and an anneal on PET-MAD-S 1.6, 6 runs (125 to 128 atoms): 4,061 to 9,654 s each on 4 vCPUs (AMD EPYC, Intel Xeon).", "r²SCAN+rVV10 relaxation in VASP, 6 runs (125 to 128 atoms): 672 to 2,228 s each on 16 vCPUs (AMD EPYC, Intel Xeon).", "r²SCAN response to a field in VASP, 4 runs (125 to 128 atoms): 443 to 1,374 s each on 16 vCPUs (AMD EPYC, Intel Xeon).", "r²SCAN+rVV10 force constants in VASP, 4 runs (125 to 128 atoms): 523 to 837 s each on 16 vCPUs (AMD EPYC, Intel Xeon).", "r²SCAN+rVV10 elastic constants in VASP, 6 runs (125 to 128 atoms): 887 to 1,952 s each on 16 vCPUs (AMD EPYC, Intel Xeon).", "HSE06 levels in VASP, 4 runs (125 to 128 atoms): 99 to 125 s each on 16 vCPUs (AMD EPYC, Intel Xeon).", "r²SCAN optical spectrum in VASP, 4 runs (125 to 128 atoms): 357 to 787 s each on 16 vCPUs (AMD EPYC, Intel Xeon)."]}